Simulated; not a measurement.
{"formula": "Au4Ga3Sb3", "space_group": "P3m1", "property": "relaxed structure and formation energy", "method": {"name": "r²SCAN", "program": "our DFT code", "known_error": "On compounds other than oxides and halides in our tests, it missed measured formation enthalpies by 0.06 eV per atom and volumes by 1.6% on average. Its competing phases and elements may have used any of our builds. Put on one zero, their energies agreed within 0.13 meV per atom in nine of ten, but about one magnetic run in fifty ended in another state."}, "notes": ["A learned potential took the relaxation's first steps, and DFT finished it. No distortion of lower symmetry was looked for, except any that an order of spins or orbitals brings, so the crystal may be unstable against one.", "The values with spin–orbit coupling rest on a further run, with no atom moved. All the others leave it out. In our tests on six compounds, our DFT code and VASP differed by 0.01 eV per atom on average in the coupling's effect on the formation energy.", "The hull is built from a list of measured and predicted phases of these elements, in the same method. Most of those were relaxed by a learned potential and then loosely by DFT, which in a few left the potential's cell as it was.", "In our tests the cohesive energies of 22 transition metals missed by 0.4 eV per atom on average, and a compound carries its elements' errors in proportion.", "The states at the Fermi level are averaged over about 0.1 eV.", "A label such as Au1 counts that element's sites, in the structure's order.", "The formation energy is relative to fcc Au, α-Ga and rhombohedral Sb.", "Our list of phases has no other structure of this formula, so none was compared."], "values": {"formation_energy_eV_per_atom": -0.074, "energy_above_hull_meV_per_atom": 84, "cohesive_energy_eV_per_atom": 3.06, "band_gap_eV": 0.0, "states_at_fermi_level_per_eV_per_atom": 0.34, "unenhanced_sommerfeld_coefficient_mJ_per_K2_per_mol_of_atoms": 0.81, "density_g_per_cm3": 10.23, "volume_Å3_per_atom": 22.12, "magnetic_order": "none", "formation_energy_with_spin_orbit_eV_per_atom": -0.086, "band_gap_with_spin_orbit_eV": 0.0, "states_at_fermi_level_with_spin_orbit_per_eV_per_atom": 0.35, "dimensions_of_bonding": 3, "is_polar": true, "nearest_neighbours_Å": {"Au–Ga": 2.58, "Au–Sb": 2.74}, "neighbours": {"Au1": "6 Sb (3 at 2.76 and 3 at 3.03 Å), 1 Ga at 2.95 Å and 1 Au at 3.00 Å", "Au2 and Au3": "4 Ga at 2.58 to 2.67 Å, 3 Sb at 2.88 to 2.90 Å and 1 Au at 2.94 to 3.00 Å", "Au4": "3 Ga at 2.69 Å, 4 Sb (1 at 2.74 and 3 at 2.98 Å) and 1 Au at 2.94 Å", "Ga1 and Ga3": "4 Au at 2.58 to 2.67 Å, 3 Ga at 3.10 Å and 3 Sb at 3.34 to 3.36 Å", "Ga2": "4 Au (3 at 2.69 and 1 at 2.95 Å) and 3 Sb at 3.15 Å", "Sb1": "4 Au (1 at 2.74 and 3 at 2.76 Å) and 3 Ga at 3.15 Å", "Sb2 and Sb3": "6 Au at 2.88 to 3.03 Å and 3 Ga at 3.34 to 3.36 Å"}, "shortest_distances_of_other_pairs_Å": {"Sb–Sb": 3.73}, "lowest_mixture_of_other_formulas": [{"formula": "Au3Ga2", "space_group": "Pnma", "share_of_atoms": 0.5, "formation_energy_eV_per_atom": -0.187, "structure_is_from": "Alexandria"}, {"formula": "AuSb2", "space_group": "Pa-3", "share_of_atoms": 0.3, "formation_energy_eV_per_atom": -0.059, "structure_is_from": "the Materials Project"}, {"formula": "GaSb", "space_group": "F-43m", "share_of_atoms": 0.2, "formation_energy_eV_per_atom": -0.235, "structure_is_from": "the Materials Project"}], "energy_above_that_mixture_meV_per_atom": 84}, "structure": {"cell": {"a": 4.406, "c": 13.159}, "sites": [["Au", "1a", 0, 0, 0], ["Au", "1a", 0, 0, 0.228], ["Au", "1b", "1/3", "2/3", 0.486], ["Au", "1b", "1/3", "2/3", 0.7094], ["Ga", "1a", 0, 0, 0.4243], ["Ga", "1a", 0, 0, 0.7761], ["Ga", "1b", "1/3", "2/3", 0.2895], ["Sb", "1b", "1/3", "2/3", 0.9177], ["Sb", "1c", "2/3", "1/3", 0.1247], ["Sb", "1c", "2/3", "1/3", 0.5913]], "relaxed_in": "r²SCAN", "before_relaxation": {"source": "a calculated one, made by putting other elements into a structure from the Materials Project or the Crystallography Open Database and relaxing it with the learned potential PET-OMat", "space_group": "P3m1", "cell": {"a": 4.482, "c": 13.058}, "sites": [["Au", "1a", 0, 0, 0], ["Au", "1a", 0, 0, 0.2277], ["Au", "1b", "1/3", "2/3", 0.4882], ["Au", "1b", "1/3", "2/3", 0.7117], ["Ga", "1a", 0, 0, 0.4285], ["Ga", "1a", 0, 0, 0.7715], ["Ga", "1b", "1/3", "2/3", 0.2872], ["Sb", "1b", "1/3", "2/3", 0.925], ["Sb", "1c", "2/3", "1/3", 0.1215], ["Sb", "1c", "2/3", "1/3", 0.5967]]}}, "notes_on_the_results": {"notes": ["No lower state came from starting with parallel spins."]}, "run_times": {"relaxation_and_ground_state": ["The learned potential PET-MAD, first guess at the structure, which DFT may not use (10 atoms): 20 s on 4 vCPUs (AMD EPYC).", "Our DFT code, r²SCAN single point, 5 runs (10 atoms): from 13 s (192 k-points, light settings) to 27 s (484 k-points) on 4 vCPUs (AMD EPYC), summing to 91 s.", "Our DFT code, r²SCAN relaxation (10 atoms, 225 k-points, 5 steps): 14 s on 16 vCPUs (AMD EPYC).", "Our DFT code, r²SCAN single point with band energies (10 atoms, 225 k-points, bands at 111 k-points): 14 s on 16 vCPUs (AMD EPYC).", "Our DFT code, r²SCAN single point with density of states (10 atoms, 144 k-points, 1,152-point k-mesh for the density of states): 16 s on 16 vCPUs (AMD EPYC).", "Our DFT code, r²SCAN+SOC single point with density of states (10 atoms, 144 k-points, 1,152-point k-mesh for the density of states): 40 s on 16 vCPUs (AMD EPYC).", "Together these used 30 vCPU-minutes."]}}